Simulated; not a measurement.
{"formula": "AuSn", "space_group": "P6_3/mmc", "property": "dilute substitutional solute", "of": {"solute": "Sc"}, "method": {"name": "r²SCAN supercell, relaxed in a fixed cell and corrected for its strain", "program": "dft", "known_error": "In pure non-magnetic metals, plain r²SCAN missed 22 measured heats of solution by 0.13 eV on average and up to 0.5, 32 changes of volume by 0.6 Å³ and up to 3.8, with transition metals' the worst, and 18 bindings with a vacancy by 0.07 eV and up to 0.2, and all three heats at saturation were 0.3 to 0.7 eV too high; no compound was checked."}, "notes": ["One atom of Sc took the place of one of Sn or Au in a supercell of 48 atoms that repeats every 10.4 Å, and the atoms were relaxed in the fixed cell. Each of two unlike sites was calculated.", "No site between the atoms was calculated. Each relaxation kept its starting symmetry, so a lower form with less would have been missed. Zero-point motion and the entropy of vibrations are left out.", "The values leave out spin–orbit coupling."], "structure": {"cell": {"a": 4.355, "c": 5.602}, "sites": [["Au", "2a", 0, 0, 0], ["Sn", "2c", "1/3", "2/3", 0.25]], "relaxed_in": "r²SCAN", "starting_structure": "a measured one from the Crystallography Open Database"}, "values": {"replaces": "Sn", "heat_of_solution_from_its_element_eV": -1.51, "chemical_potential_of_the_replaced_atom_for_that_heat_from_its_element_eV": -0.26, "heat_of_solution_at_saturation_eV": 0.95, "change_of_volume_Å3_per_solute_atom": -4.3}, "ground_state": {"method": "r²SCAN", "program": "dft", "energy_above_hull_meV_per_atom": 0, "magnetic_order": "none"}, "notes_on_the_results": {"notes": ["Its heat of solution on Sn is −1.51 eV, counted from hcp Sc (space group P6_3/mmc, ferromagnetic in r²SCAN, unlike the real metal; the moments lower it by about 40 meV per atom), so dissolving it gives off heat. That is for the growth of the host that favours the solute most, with a chemical potential, counted from the element at 0 K, of −0.26 eV for Sn, in equilibrium with elemental Au. It would be −0.92 eV on Au, in the growth that favours each. At saturation the heat on Sn is 0.95 eV, with chemical potentials, counted from the elements at 0 K, of −2.29 eV for Sc and −0.10 eV for Sn, in equilibrium with solid ScAuSn from the Materials Project and solid ScAu₂ from the Materials Project. The higher that is, the less dissolves.", "Relaxing moves the nearest atoms: 6 Au by 0.02 Å inwards on average. By the cell's stress and the host's bulk modulus, each atom of Sc would shrink the crystal by 4.3 Å³, or 19% of a mean atom's volume. The Sc has next to no moment."]}, "run_times": {"this_property": ["Choice of a supercell: 3 s on 16 vCPUs (Intel Xeon).", "r²SCAN single point, 3 runs (4 atoms, 1,536 k-points): 12 to 15 s each on 4 vCPUs (AMD EPYC), summing to 41 s.", "r²SCAN single point, 4 runs (48 atoms): from 35 s (3×3×3 k-mesh, spin-polarised) to 1.7 min (128 k-points) on 16 vCPUs, summing to 4.5 min.", "r²SCAN relaxation in a fixed cell, 4 runs (48 atoms, 3×3×3 k-mesh): from 24 s to 73 s (both of those: 4 steps) on 16 vCPUs, summing to 3.2 min.", "Together these used 2.1 vCPU-hours.", "Its runs, timed or not, include those on the perfect crystal, but not any shared ones behind its elements' energies and its competing phases."]}}